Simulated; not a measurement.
{"material": "amorphous Ti₅₇Y₄₃", "family": "amorphous metals", "design": {"base": "Ti", "second": "Y", "second_percent": 43, "third": null, "third_percent": 0, "fourth": null, "fourth_percent": 0}, "nominal_atomic_percent": {"Ti": 57.0, "Y": 43.0}, "method": "One cell of this glass, which learned potentials quenched from the melt and DFT then relaxed. One cell's values scatter about the glass's. So fast a quench leaves more disorder than a real glass has, and the composition may really crystallise or unmix. VASP then calculated the cells in r²SCAN at one k-point, without spin. A cell counts as relaxed if no force is over 0.15 eV/Å. For the moduli, our DFT code relaxed the atoms of this cell further, to a tolerance of 0.01 eV/Å, in r²SCAN at one k-point, at VASP's volume and with spin treated as in VASP. Atoms moved by up to 0.46 Å, so the moduli are of a slightly different structure from the other values'. Our DFT code then relaxed the atoms again under each of six strains, at ±1%. A cell gives no moduli if an atom then moves by over 0.15 Å. One k-point is coarse for a metal, so a finer mesh could move the moduli either way. The moduli are Voigt's averages, an upper bound. Neighbours are counted within the mean of their solid-angle shells, and their means are over the atoms. The mean bond length averages each kind of bond's median. The formation energy is from the elements' crystals and molecules, whose runs had their own cutoff and k-meshes, with no correction.", "check_against_measurements": {"summary": "Against measurements on amorphous metals, this method's mean error, and its root-mean-square error in a change, were: density 3% high and 9% (31 cases); Young's modulus 9% low and 17% (58 cases, and 2 with no value). Over amorphous materials of all sorts, they were 1% high and 2% for 50 bond lengths, and 1% high and 13% for 53 coordination numbers. No formation energy or thermal conductivity was compared. Magnetisations were compared almost only for alloys rich in Fe, Co and Ni. The spins start parallel, so a dilute alloy can keep a moment here and really be no ferromagnet, as Co₄₅Y₅₅ did, with 0.12 T. Moduli for which DFT relaxed the atoms under strain, as here, weren't compared with measurements. In those that were, a learned potential proposed how the atoms shift, which relaxes them less fully, and so gives stiffer values. So this record's method is probably further below measured moduli, on average, than that comparison shows.", "properties": {"density": {"bar": "missed, with an error in a change of 9%, against a bar of 5.5% and 80% for predicting no change", "least_change_taken_as_resolved": "10%"}, "Young's modulus": {"bar": "unchecked", "least_change_taken_as_resolved": "22%"}}}, "atoms_in_the_cell": {"Ti": 56, "Y": 42}, "density_g_per_cm3": 4.526, "youngs_modulus_gpa": 46.345, "mean_coordination": 11.755, "mean_bond_length_angstrom": 3.2, "formation_energy_ev_per_atom": 0.233, "bulk_modulus_gpa": 55.832, "shear_modulus_gpa": 17.018, "failures": [], "structure_from_the_learned_potential": {"cubic_cell_side_angstrom": 13.303, "positions_angstrom": {"Ti": [[11.958, 5.329, 11.075], [5.13, 7.285, 7.575], [5.308, 3.6, 6.178], [1.779, 11.325, 9.455], [4.177, 9.279, 2.883], [4.666, 5.65, 1.06], [6.027, 6.852, 3.052], [4.055, 8.898, 5.652], [1.161, 6.232, 10.547], [9.811, 3.08, 3.48], [0.083, 7.644, 1.769], [3.717, 11.258, 11.351], [0.002, 10.55, 1.416], [10.846, 13.129, 6.906], [9.135, 5.24, 11.392], [4.017, 9.75, 8.985], [4.538, 12.423, 9.076], [2.693, 6.833, 2.712], [1.45, 9.37, 3.359], [7.807, 2.707, 7.141], [5.186, 3.074, 0.709], [12.268, 2.667, 2.278], [10.58, 2.313, 7.957], [2.382, 7.53, 8.102], [4.307, 6.1, 5.14], [11.732, 10.875, 7.316], [0.021, 2.964, 12.663], [6.925, 5.099, 7.973], [7.14, 2.452, 4.24], [10.315, 7.597, 10.717], [13.209, 7.844, 12.32], [2.405, 6.825, 13.032], [1.681, 7.234, 5.231], [1.977, 8.975, 10.942], [5.695, 10.799, 4.666], [8.205, 3.298, 9.767], [4.969, 4.011, 3.403], [6.959, 5.186, 4.898], [7.876, 2.968, 12.683], [7.397, 4.392, 2.033], [9.456, 1.387, 5.562], [2.942, 11.347, 4.529], [11.085, 0.655, 3.302], [3.902, 11.442, 6.788], [6.256, 10.856, 10.329], [10.068, 5.237, 9.007], [5.795, 2.53, 8.732], [2.592, 11.464, 1.873], [2.082, 9.174, 0.695], [0.389, 5.383, 13.268], [12.063, 2.248, 5.285], [7.003, 1.618, 1.428], [6.275, 10.046, 7.38], [9.862, 1.901, 1.14], [6.787, 8.045, 5.467], [1.343, 11.442, 12.371]], "Y": [[8.15, 12.946, 3.134], [9.182, 6.816, 3.467], [12.699, 8.719, 9.3], [4.581, 0.724, 3.512], [10.769, 4.76, 0.719], [12.65, 5.374, 3.756], [5.642, 0.977, 11.561], [12.124, 12.985, 9.776], [11.867, 8.521, 4.63], [0.631, 13.295, 7.065], [7.415, 7.712, 9.803], [12.855, 5.997, 7.339], [2.709, 0.873, 0.467], [10.411, 10.891, 1.921], [8.344, 0.324, 9.216], [9.325, 10.502, 9.118], [4.25, 7.187, 10.507], [12.462, 11.67, 4.5], [5.55, 11.901, 0.951], [5.908, 4.658, 11.195], [1.142, 0.781, 3.578], [9.59, 7.731, 7.19], [8.787, 13.095, 12.743], [11.706, 10.504, 11.938], [1.874, 3.894, 5.46], [2.042, 3.862, 1.979], [7.488, 9.477, 2.455], [3.529, 1.281, 6.929], [0.111, 3.155, 9.025], [6.58, 13.213, 6.48], [10.663, 2.406, 11.286], [4.961, 8.851, 13.127], [10.575, 7.883, 0.48], [12.503, 0.119, 0.442], [9.915, 4.634, 6.015], [7.456, 6.745, 0.086], [9.073, 10.753, 5.529], [8.218, 9.948, 12.363], [1.142, 9.834, 6.693], [2.84, 3.915, 11.904], [2.182, 0.842, 10.446], [3.415, 4.598, 8.373]]}}, "structure_relaxed_by_dft": {"cubic_cell_side_angstrom": 13.301, "positions_angstrom": {"Ti": [[11.87, 5.256, 11.044], [4.944, 7.15, 7.525], [5.359, 3.701, 6.206], [1.699, 11.367, 9.549], [4.125, 9.067, 2.907], [4.636, 5.547, 1.264], [6.062, 6.965, 3.007], [4.047, 8.849, 5.651], [1.013, 6.236, 10.551], [9.874, 3.035, 3.639], [13.186, 7.664, 1.705], [3.796, 11.166, 11.244], [0.044, 10.621, 1.426], [11.06, 13.244, 6.872], [9.094, 5.29, 11.44], [3.904, 9.735, 8.854], [4.287, 12.519, 9.001], [2.551, 6.719, 2.847], [1.483, 9.236, 3.304], [7.824, 2.815, 6.909], [5.141, 2.936, 0.698], [12.271, 2.637, 2.336], [10.627, 2.496, 7.943], [2.252, 7.399, 8.252], [4.304, 6.077, 4.984], [11.692, 10.905, 7.412], [0.079, 2.942, 12.631], [7.035, 5.175, 7.921], [7.208, 2.452, 4.162], [10.409, 7.564, 10.522], [13.129, 7.857, 12.329], [2.25, 6.841, 0.045], [1.704, 7.249, 5.326], [1.956, 9.041, 10.96], [5.684, 10.72, 4.613], [8.247, 3.272, 9.704], [4.919, 3.791, 3.423], [6.938, 5.142, 4.762], [7.856, 2.991, 12.656], [7.32, 4.319, 2.013], [9.483, 1.273, 5.646], [2.86, 11.198, 4.498], [11.168, 0.575, 3.412], [4.055, 11.531, 6.679], [6.304, 11.044, 9.864], [9.913, 5.384, 8.962], [5.843, 2.636, 8.663], [2.689, 11.364, 1.877], [1.968, 9.211, 0.534], [0.321, 5.36, 13.288], [12.145, 2.274, 5.288], [7.026, 1.605, 1.436], [6.228, 9.835, 7.232], [9.843, 1.829, 1.28], [6.676, 7.9, 5.433], [1.395, 11.472, 12.398]], "Y": [[8.209, 12.961, 3.057], [9.223, 6.888, 3.402], [12.77, 8.81, 9.319], [4.708, 0.486, 3.521], [10.736, 4.705, 0.733], [12.623, 5.344, 3.764], [5.849, 0.887, 11.328], [12.237, 13.083, 9.806], [11.999, 8.45, 4.754], [0.823, 0.034, 7.105], [7.383, 7.749, 9.738], [12.718, 6.025, 7.504], [2.743, 0.82, 0.511], [10.45, 10.771, 2.046], [8.75, 0.383, 9.138], [9.343, 10.518, 9.253], [4.187, 7.24, 10.52], [12.625, 11.577, 4.509], [5.502, 11.955, 0.736], [5.979, 4.687, 11.078], [1.233, 0.779, 3.621], [9.539, 7.884, 7.123], [8.9, 13.032, 12.795], [11.747, 10.583, 11.953], [1.809, 3.969, 5.538], [2.007, 3.828, 2.005], [7.449, 9.596, 2.424], [3.615, 1.405, 6.802], [0.162, 3.161, 9.1], [6.619, 13.204, 6.803], [10.639, 2.382, 11.395], [4.837, 8.791, 13.226], [10.387, 7.91, 0.257], [12.518, 0.141, 0.495], [9.873, 4.825, 6.005], [7.317, 6.714, 0.124], [9.07, 10.956, 5.613], [7.949, 9.996, 12.299], [1.211, 9.89, 6.8], [2.848, 4.044, 11.985], [2.267, 0.927, 10.547], [3.359, 4.499, 8.477]]}}, "run_times": ["tight r²SCAN relaxation in our DFT code, 6 runs (98 to 102 atoms): 72 to 569 s each on 16 vCPUs (AMD EPYC, Intel Xeon).", "r²SCAN relaxations in our DFT code at a strain of each sign, 17 runs (98 to 102 atoms): 85 to 229 s each on 16 vCPUs (AMD EPYC, Intel Xeon)."]}